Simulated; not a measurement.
{"formula": "Na4PmTb3S8", "space_group": "R-3m", "property": "relaxed structure and formation energy", "method": {"name": "r²SCAN", "program": "our DFT code", "known_error": "On compounds of trivalent lanthanides with 4f in the core in our tests, it missed measured volumes by 1.5% and five formation enthalpies by 0.1 eV per atom on average. Its competing phases and elements may have used any of our builds. Put on one zero, their energies agreed within 0.13 meV per atom in nine of ten, but about one magnetic run in fifty ended in another state."}, "notes": ["A learned potential took the relaxation's first steps, and DFT finished it. No distortion of lower symmetry was looked for, except any that an order of spins or orbitals brings, so the crystal may be unstable against one.", "The hull is built from a list of measured and predicted phases of these elements, in the same method. Most of those were relaxed by a learned potential and then loosely by DFT, which in a few left the potential's cell as it was.", "The density takes Pm's mass number as 145.", "A label such as Na1 counts that element's sites, in the structure's order.", "The formation energy is relative to bcc Na, double hcp Pm, hcp Tb (taken without spin, though weak 5d moments would lower that metal by about 20 meV per atom in r²SCAN with 4f frozen) and orthorhombic S₈.", "Our list of phases has no other structure of this formula, so none was compared.", "Pm and Tb are calculated as trivalent, with their 4f electrons held in the core, so those moments and levels are left out. Their PAW files are pslibrary's, regenerated with an added f projector that was set by agreement with VASP.", "Holding 4f in the core leaves false steps in formation energy from one lanthanide to the next. The energy above the hull mostly cancels these steps. A frozen 4f shell overstates the lanthanides' contraction. In our r²SCAN tests against measured cells, insulators' volumes were typically 2% too large with Pr or Nd and 1 to 2% too small with Dy to Tm, against 0.5% too large with Y, La or Lu.", "Promethium has no stable isotope, so this crystal is radioactive.", "The gap in r²SCAN is usually too narrow, but the 4f levels that are left out, above all Pr's and Tb's, can really lie inside a wide gap, and make the real one narrower still."], "caution": "Some of these results are doubtful; see the notes after them.", "structure": {"cell": {"a": 8.033, "c": 19.873}, "sites": [["Na", "3a", 0, 0, 0], ["Na", "9e", 0.5, 0, 0], ["Pm", "3b", 0, 0, 0.5], ["Tb", "9d", 0.5, 0, 0.5], ["S", "6c", 0, 0, 0.2428], ["S", "18h", 0.1641, 0.8359, 0.0896]], "relaxed_in": "r²SCAN", "before_relaxation": {"source": "a calculated one from the Alexandria database", "space_group": "R-3m", "cell": {"a": 8.058, "c": 20.046}, "sites": [["Na", "3a", 0, 0, 0], ["Na", "9e", 0.5, 0, 0], ["Pm", "3b", 0, 0, 0.5], ["Tb", "9d", 0.5, 0, 0.5], ["S", "6c", 0, 0, 0.2424], ["S", "18h", 0.1642, 0.8358, 0.0902]]}}, "values": {"formation_energy_eV_per_atom": -2.129, "energy_above_hull_meV_per_atom": 2, "band_gap_eV": 2.6, "density_g_per_cm3": 4.35, "volume_Å3_per_atom": 23.14, "magnetic_order_without_4f_moments": "none", "dimensions_of_bonding": 3, "is_polar": false, "nearest_neighbours_Å": {"Tb–S": 2.76, "Pm–S": 2.81, "Na–S": 2.9}, "neighbours": {"Na1": "6 S at 2.90 Å [NaS₆ octahedron, angles 86 to 94°]", "Na2": "6 S (2 at 2.93 and 4 at 2.94 Å) [NaS₆ octahedron, angles 86 to 94°]", "Pm": "6 S at 2.81 Å [PmS₆ octahedron, angles 87 to 93°]", "Tb": "6 S (4 at 2.76 and 2 at 2.77 Å) [TbS₆ octahedron, angles 87 to 93°]", "S1": "3 Tb at 2.77 Å and 3 Na at 2.93 Å", "S2": "2 Tb at 2.76 Å, 1 Pm at 2.81 Å and 3 Na (1 at 2.90 and 2 at 2.94 Å)"}, "lowest_mixture_of_other_formulas": [{"formula": "NaTbS2", "space_group": "R-3m", "share_of_atoms": 0.75, "formation_energy_eV_per_atom": -2.143, "structure_is_from": "the Materials Project"}, {"formula": "NaPmS2", "space_group": "R-3m", "share_of_atoms": 0.25, "formation_energy_eV_per_atom": -2.096, "structure_is_by_analogy": true}], "energy_above_that_mixture_meV_per_atom": 2}, "notes_on_the_results": {"notes": ["Through its 6 S, Na1 shares edges with 6 Na and 6 Tb, and corners with 6 Pm. Through its 6 S, Na2 shares edges with 6 Na, 2 Pm and 4 Tb, and corners with 6 Tb. Through its 6 S, Pm shares edges with 6 Na and 6 Tb, and corners with 6 Na. Through its 6 S, Tb shares edges with 6 Na, 2 Pm and 4 Tb, and corners with 6 Na.", "No moments survive from a start with parallel spins.", "Whether the band gap is direct is left open, since the calculated cell is nearly 4 copies of a smaller one, whose bands it folds together."]}, "run_times": {"relaxation_and_ground_state": ["The learned potential PET-OMat, first guess at the structure, which DFT may not use (16 atoms): 14 s on 4 vCPUs (AMD EPYC).", "Our DFT code, r²SCAN single point, 2 runs (16 atoms): 12 s (3×3×3 k-mesh, spin-polarised) and 12 s (5×5×5 k-mesh) on 4 vCPUs (Intel Xeon).", "Our DFT code, r²SCAN relaxation (16 atoms, 3×3×3 k-mesh, 5 steps): 14 s on 4 vCPUs (Intel Xeon).", "Our DFT code, r²SCAN single point with band energies, 2 runs (16 atoms, 3×3×3 k-mesh): 7 s (bands at 3 k-points) and 15 s (bands at 35 k-points) on 4 vCPUs (Intel Xeon).", "Together these used 4.9 vCPU-minutes."]}}